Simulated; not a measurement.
{"property": "hyperfine couplings of a paramagnetic defect, as ESR and ENDOR would see them", "host": "quartz-type GeO₂", "formula": "GeO2", "defect": "Al on a site of Ge next to Si on a site of Ge", "symbol": "Al_Ge–Si_Ge", "charge": 0, "spin_S": "1/2", "method": "Every coupling is calculated by DFT, and not measured, in the plane-wave PAW program VASP 6.6.1 (a patched build), with the tensors as in Szász, Hornos, Marsman and Gali (Phys. Rev. B 88, 075202). Each is under its method's name: the screened hybrid HSE06; DD-PBE0, an unscreened hybrid with a share of 1/ε∞ = 0.339 of exact exchange (with ε∞ from r²SCAN in our DFT code); the meta-GGA r²SCAN; or the GGA PBEsol. With less exact exchange a trapped carrier tends to spread further. The cell has 126 sites, on r²SCAN's lattice from our DFT code, with the Γ point alone, a cutoff of 400 eV and the PAW files Al_GW, Ge_d_GW, O and Si_GW. The starting structure and the spin came from an earlier search over sites, shapes and spins, in r²SCAN and HSE06 in our DFT code. HSE06 relaxed it at that spin, aiming at forces under 0.05 eV/Å. Each method was then made self-consistent at that one structure and spin, from HSE06's orbitals. The contact term includes VASP's perturbative term for the core's polarisation at O, which VASP finds with a GGA's potential in every method. It leaves out the frozen core's polarisation at Al, Ge and Si. The calculation is scalar-relativistic, with no spin–orbit coupling, and so has no g shift and no orbital term. It has no vibrations either. Nuclear spins, moments and abundances are from EasySpin's table, after Stone (IAEA INDC(NDS)-0658 and 0650).", "lab_check": "For nuclei other than transition-metal guests' own, the method passed its check against 73 measured couplings of 45 centres: HSE06's median error in a coupling's size was 7%, with 65 within 30%. DD-PBE0's was 7%, r²SCAN's 10% and PBEsol's 19%. HSE06's median error in 16 measured quadrupole couplings' sizes was 8%, and 58 of 71 centres had the point group of their source's model. Signs weren't checked, and many of the measured values were read from abstracts or from others' tables. Another 8 measured centres have no finished calculation.", "known_error": "In tests in HSE06 on a few centres, the largest coupling of the atom with the most spin changed by up to 7% in a cell twice as large (5 centres, in SiC, AlN, Si₃N₄ and HfO₂), by up to 3% with a higher cutoff and finer grids (9 centres), and by under 1% when relaxed further (10). In the first two of those tests, weaker couplings changed by up to 11% and 6%. All of those were at the Γ point. For five more centres in smaller cells of InGaZnO₄, In₂O₃ and ZnO, three of them at a mean-value point, the higher cutoff and finer grids changed none by over 4%. In narrower gaps the spin reaches further, and the errors are larger: for Se⁺ in Si, in PBEsol, 512 sites on a mesh changed the nearest Si's coupling by about 20%, and a weaker one by over a factor of two. Each PAW file was tested on a few small radicals or free ions, against all-electron X2C in PySCF in the same functional, with the coupling's operator by our own code. Each isotope below has VASP's error in a for the worst test with s-like spin, and for the worst with pure p or d spin, whose a comes from polarisation alone, where there was such a test. Those errors are percentages of the all-electron HSE06 value, and a positive one lies on the side away from zero. With p or d spin, much of r²SCAN's and PBEsol's difference from HSE06 in a is this error in the core's treatment, so b and the atoms' spins compare the functionals more fairly. The field gradients weren't tested in that way. Quadrupole couplings of B, Zn, Ga, Ge and In may be somewhat off. Searching 61 defects again, with three times the random moves, found a lower state at 7 of their 183 stable charges (4%).", "definitions": "Couplings are for H = S·A·I, with the state's whole spin S, and include the sign of the isotope's magnetic moment. The isotropic part a is the contact term. The axial part b is half of the dipolar principal value of largest size, so an axial tensor has a + 2b along its axis and a − b across it. At g = 2, 28.0 MHz splits a line by 1 mT. Vzz is the electric field gradient's principal value of largest size, and η is |Vxx − Vyy|/|Vzz|. In the methods other than HSE06, b and Vzz are from the principal values whose axes lie nearest to HSE06's. An atom's spin is the net spin, in electrons, of all the space that is nearer to it than to any other atom, so a vacancy's is shared among its neighbours. The parts by angular momentum are those within its PAW sphere, which misses much of a diffuse orbital and can take in some of a neighbour's. Places are in Å from the defect's middle. They and the axes are in the Cartesian frame of the primitive cell below. A small v is a vacancy.", "notes": ["DD-PBE0 gathers the spin more tightly, and has a force of 0.4 eV/Å at this structure. In a host that screens so weakly HSE06 can still spread a hole too far.", "The quadrupole coupling of Al may be somewhat too small, through its PAW file."], "structure_in_HSE06": {"in_words": "One Al lies on a 4-fold site of Ge, with 4 O at 1.70 to 1.87 Å. One Si lies on a 4-fold site of Ge, with 4 O at 1.60 to 1.63 Å. Those two atoms are 3.14 Å apart.", "atoms_as_element_x_y_z_spin": ["Al -1.18 0.26 1.00 -0.01", "Si 1.18 -0.26 -1.00 0.00", "O 0.30 0.36 0.18 0.04", "O 2.71 -0.49 -0.47 0.00", "O 0.63 -1.71 -1.50 0.00", "O 1.14 0.71 -2.31 0.00", "O -1.90 1.74 1.48 0.00", "O -1.45 -0.95 2.19 0.12", "O -2.22 -0.53 -0.34 0.81"]}, "spin_on_all_atoms_by_element": {"HSE06": {"Al": -0.01, "Ge": -0.01, "O": 1.02, "Si": 0.0}, "DD-PBE0": {"Al": -0.01, "Ge": -0.01, "O": 1.02, "Si": 0.0}, "r²SCAN": {"Al": -0.01, "Ge": -0.01, "O": 1.03, "Si": 0.0}, "PBEsol": {"Al": -0.01, "Ge": -0.01, "O": 1.02, "Si": 0.0}}, "isotopes": {"²⁷Al": {"I": "5/2", "γ/2π_MHz/T": 11.103, "Q_barn": 0.1466, "natural_abundance_percent": 100.0, "tests_on_radicals": {"with s-like spin": {"all_electron_a_in_HSE06_MHz": 640, "VASP's_error_percent": {"HSE06": -1, "r²SCAN": -5, "PBEsol": 0}}, "with pure p spin": {"all_electron_a_in_HSE06_MHz": -118, "VASP's_error_percent": {"HSE06": 4, "r²SCAN": 11, "PBEsol": -4}}, "VASP's_error_in_b_in_HSE06_percent": 0}}, "²⁹Si": {"I": "1/2", "γ/2π_MHz/T": -8.465, "natural_abundance_percent": 4.6832, "tests_on_radicals": {"with s-like spin": {"all_electron_a_in_HSE06_MHz": -416, "VASP's_error_percent": {"HSE06": 1, "r²SCAN": -5, "PBEsol": 2}}, "with pure p spin": {"all_electron_a_in_HSE06_MHz": -145, "VASP's_error_percent": {"HSE06": 3, "r²SCAN": -15, "PBEsol": 8}}, "VASP's_error_in_b_in_HSE06_percent": -1}}, "¹⁷O": {"I": "5/2", "γ/2π_MHz/T": -5.774, "Q_barn": -0.0256, "natural_abundance_percent": 0.038, "tests_on_radicals": {"with s-like spin": {"all_electron_a_in_HSE06_MHz": -275, "VASP's_error_percent": {"HSE06": 3, "r²SCAN": 15, "PBEsol": 6}}, "with pure p spin": {"all_electron_a_in_HSE06_MHz": -58.8, "VASP's_error_percent": {"HSE06": 5, "r²SCAN": 69, "PBEsol": 19}}, "VASP's_error_in_b_in_HSE06_percent": 2}}, "⁷³Ge": {"I": "9/2", "γ/2π_MHz/T": -1.49, "Q_barn": -0.19, "natural_abundance_percent": 7.73, "tests_on_radicals": {"with s-like spin": {"all_electron_a_in_HSE06_MHz": -209, "VASP's_error_percent": {"HSE06": -3, "r²SCAN": -4, "PBEsol": 0}}, "with pure p spin": {"all_electron_a_in_HSE06_MHz": -60.2, "VASP's_error_percent": {"HSE06": -12, "r²SCAN": -18, "PBEsol": 1}}, "VASP's_error_in_b_in_HSE06_percent": -1}}}, "about_the_shells": "No symmetry was imposed on the runs. The approximate point group has those of the crystal's operations that keep the nearby atoms within 0.07 Å (0.2 Å in a flexible network, if its bonds match), and the main spins and their couplings within 15%, in HSE06 or on a mesh if one was run. Spins and tensors are averaged over it, since the supercell and its k-point often have less symmetry than the defect. Where they split like nuclei by more than that, the group found is too low. A shell is the nuclei of one element that lie about as far from the defect's middle and whose principal values match within about 5% of the largest, by symmetry or by chance. Its values are their mean, and its place, neighbours and axis are those of one of them. Only the defect's own atoms, those with the most spin and the most strongly coupled are given, and none that lies nearly as close to the defect's image in the next cell. The values are for one frozen structure, whose spin can be gathered on fewer atoms than ESR finds. A real centre that hops or tunnels between like distortions shows their average, and one on another of the host's sites may differ.", "approximate_point_group": "C1", "shells": [{"nucleus": "²⁷Al", "count": 1, "role": "the defect's own", "place_Å": "-1.18 0.26 1.00", "from_the_nearest_atom_with_the_most_spin_Å": 1.87, "neighbours": "4 O at 1.70 to 1.87 Å", "spin_on_each_atom": {"HSE06": -0.012, "DD-PBE0": -0.01, "r²SCAN": -0.013, "PBEsol": -0.01}, "spin_in_its_sphere_in_HSE06": {"s": -0.003, "p": -0.006, "d": -0.003}, "isotropic_a_MHz": {"HSE06": -23.6, "DD-PBE0": -22.1, "r²SCAN": -26.2, "PBEsol": -24.6}, "axial_b_MHz": {"HSE06": 0.92, "DD-PBE0": 1.12, "r²SCAN": 0.52, "PBEsol": 0.36}, "principal_values_in_HSE06_MHz": [-24.7, -24.3, -21.7], "axis_of_b_in_HSE06": "0.52 0.37 0.77", "quadrupole_coupling_eQVzz/h_MHz": {"HSE06": 15.7, "DD-PBE0": 16.4, "r²SCAN": 14.2, "PBEsol": 13.4}, "η_in_HSE06": 0.41}, {"nucleus": "²⁹Si", "count": 1, "role": "the defect's own", "place_Å": "1.18 -0.26 -1.00", "from_the_nearest_atom_with_the_most_spin_Å": 3.48, "neighbours": "4 O at 1.60 to 1.63 Å", "spin_on_each_atom": {"HSE06": -0.001, "DD-PBE0": -0.001, "r²SCAN": -0.001, "PBEsol": -0.001}, "isotropic_a_MHz": {"HSE06": 1.6, "DD-PBE0": 1.15, "r²SCAN": 3.15, "PBEsol": 3.64}, "axial_b_MHz": {"HSE06": -0.34, "DD-PBE0": -0.34, "r²SCAN": -0.33, "PBEsol": -0.31}, "principal_values_in_HSE06_MHz": [1.98, 1.9, 0.93], "axis_of_b_in_HSE06": "0.96 0.01 -0.27"}, {"nucleus": "¹⁷O", "count": 1, "role": "the one with the most spin in HSE06", "place_Å": "-2.22 -0.53 -0.34", "neighbours": "1 Ge at 1.82 Å and 1 Al at 1.87 Å", "spin_on_each_atom": {"HSE06": 0.814, "DD-PBE0": 0.886, "r²SCAN": 0.681, "PBEsol": 0.546}, "spin_in_its_sphere_in_HSE06": {"s": 0.012, "p": 0.651}, "isotropic_a_MHz": {"HSE06": -47.1, "DD-PBE0": -56.4, "r²SCAN": -79.5, "PBEsol": -19.2}, "core's_part_of_a_in_HSE06_MHz": 103, "axial_b_MHz": {"HSE06": -122, "DD-PBE0": -132, "r²SCAN": -103, "PBEsol": -80.5}, "principal_values_in_HSE06_MHz": [-291, 76.2, 73.7], "axis_of_b_in_HSE06": "-0.37 -0.57 0.73", "quadrupole_coupling_eQVzz/h_MHz": {"HSE06": -12.3, "DD-PBE0": -13.8, "r²SCAN": -9.54, "PBEsol": -6.35}, "η_in_HSE06": 0.8}, {"nucleus": "¹⁷O", "count": 1, "place_Å": "-1.45 -0.95 2.19", "from_the_nearest_atom_with_the_most_spin_Å": 2.68, "neighbours": "1 Al at 1.72 Å and 1 Ge at 1.72 Å", "spin_on_each_atom": {"HSE06": 0.117, "DD-PBE0": 0.071, "r²SCAN": 0.172, "PBEsol": 0.197}, "spin_in_its_sphere_in_HSE06": {"s": 0.003, "p": 0.103}, "isotropic_a_MHz": {"HSE06": -14.9, "DD-PBE0": -14.2, "r²SCAN": -22.4, "PBEsol": -8.35}, "core's_part_of_a_in_HSE06_MHz": 16.6, "axial_b_MHz": {"HSE06": -19.7, "DD-PBE0": -12.7, "r²SCAN": -27.7, "PBEsol": -29.9}, "principal_values_in_HSE06_MHz": [-54.4, 4.88, 4.78], "axis_of_b_in_HSE06": "0.43 0.38 0.82", "quadrupole_coupling_eQVzz/h_MHz": {"HSE06": -5.51, "DD-PBE0": -5.92, "r²SCAN": -4.8, "PBEsol": -4.56}, "η_in_HSE06": 0.31}, {"nucleus": "¹⁷O", "count": 1, "place_Å": "0.30 0.36 0.18", "from_the_nearest_atom_with_the_most_spin_Å": 2.72, "neighbours": "1 Si at 1.60 Å and 1 Al at 1.70 Å", "spin_on_each_atom": {"HSE06": 0.038, "DD-PBE0": 0.025, "r²SCAN": 0.07, "PBEsol": 0.094}, "spin_in_its_sphere_in_HSE06": {"s": 0.001, "p": 0.034}, "isotropic_a_MHz": {"HSE06": -1.92, "DD-PBE0": -1.78, "r²SCAN": -6.23, "PBEsol": -2.1}, "core's_part_of_a_in_HSE06_MHz": 5.61, "axial_b_MHz": {"HSE06": -6.91, "DD-PBE0": -4.86, "r²SCAN": -11.6, "PBEsol": -14.6}, "principal_values_in_HSE06_MHz": [-15.7, 5.13, 4.87], "axis_of_b_in_HSE06": "0.80 0.05 0.60", "quadrupole_coupling_eQVzz/h_MHz": {"HSE06": -3.82, "DD-PBE0": -3.96, "r²SCAN": -3.34, "PBEsol": -3.2}, "η_in_HSE06": 0.43}, {"nucleus": "⁷³Ge", "count": 1, "place_Å": "-3.91 -0.28 -0.98", "from_the_nearest_atom_with_the_most_spin_Å": 1.82, "neighbours": "4 O at 1.72 to 1.82 Å", "spin_on_each_atom": {"HSE06": -0.008, "DD-PBE0": -0.008, "r²SCAN": -0.009, "PBEsol": -0.005}, "spin_in_its_sphere_in_HSE06": {"s": -0.005, "p": -0.013, "d": 0.003}, "isotropic_a_MHz": {"HSE06": 14.5, "DD-PBE0": 15.0, "r²SCAN": 13.7, "PBEsol": 11.6}, "axial_b_MHz": {"HSE06": 0.38, "DD-PBE0": 0.45, "r²SCAN": 0.36, "PBEsol": 0.25}, "principal_values_in_HSE06_MHz": [15.2, 14.2, 13.9], "axis_of_b_in_HSE06": "0.97 0.06 0.23", "quadrupole_coupling_eQVzz/h_MHz": {"HSE06": -37.7, "DD-PBE0": -41.5, "r²SCAN": -30.4, "PBEsol": -24.7}, "η_in_HSE06": 0.35}, {"nucleus": "⁷³Ge", "count": 1, "place_Å": "-0.47 -2.24 2.78", "from_the_nearest_atom_with_the_most_spin_Å": 3.96, "neighbours": "4 O at 1.72 to 1.75 Å", "spin_on_each_atom": {"HSE06": -0.001, "DD-PBE0": -0.001, "r²SCAN": -0.002, "PBEsol": -0.001}, "spin_in_its_sphere_in_HSE06": {"s": -0.001, "p": -0.001, "d": 0.001}, "isotropic_a_MHz": {"HSE06": 3.67, "DD-PBE0": 2.25, "r²SCAN": 5.95, "PBEsol": 5.63}, "axial_b_MHz": {"HSE06": -0.11, "DD-PBE0": -0.1, "r²SCAN": -0.07, "PBEsol": -0.05}, "principal_values_in_HSE06_MHz": [3.83, 3.74, 3.44], "axis_of_b_in_HSE06": "-0.44 0.88 -0.17", "quadrupole_coupling_eQVzz/h_MHz": {"HSE06": 17.5, "DD-PBE0": 19.1, "r²SCAN": 15.9, "PBEsol": 15.3}, "η_in_HSE06": 0.56}, {"nucleus": "⁷³Ge", "count": 1, "place_Å": "-2.90 2.10 -2.87", "from_the_nearest_atom_with_the_most_spin_Å": 3.72, "neighbours": "4 O at 1.73 to 1.75 Å", "spin_on_each_atom": {"HSE06": 0.0, "DD-PBE0": -0.001, "r²SCAN": 0.0, "PBEsol": 0.0}, "isotropic_a_MHz": {"HSE06": 0.7, "DD-PBE0": 0.62, "r²SCAN": 0.82, "PBEsol": 0.63}, "axial_b_MHz": {"HSE06": -0.05, "DD-PBE0": -0.05, "r²SCAN": -0.05, "PBEsol": -0.05}, "principal_values_in_HSE06_MHz": [0.76, 0.74, 0.6], "quadrupole_coupling_eQVzz/h_MHz": {"HSE06": -14.0, "DD-PBE0": -14.6, "r²SCAN": -12.6, "PBEsol": -11.7}, "η_in_HSE06": 0.7}], "agreement_between_methods": {"about": "Each is against HSE06. The overlap is 1 − Σ|s − s′|/Σ(|s| + |s′|) over all atoms, and is 1 where their spins are the same. The counts and the mean are over the shells above that have a principal value of 5 MHz or more in HSE06, and the mean is of the changes' sizes, in the principal value whose axis lies nearest to that of HSE06's largest.", "DD-PBE0": {"overlap_of_the_atoms'_spins": 0.93, "shells_with_the_same_sign_of_a": "5 of 5", "same_strongest_shell": true, "mean_change_in_the_largest_principal_value_percent": 15}, "r²SCAN": {"overlap_of_the_atoms'_spins": 0.87, "shells_with_the_same_sign_of_a": "5 of 5", "same_strongest_shell": true, "mean_change_in_the_largest_principal_value_percent": 29}, "PBEsol": {"overlap_of_the_atoms'_spins": 0.74, "shells_with_the_same_sign_of_a": "5 of 5", "same_strongest_shell": true, "mean_change_in_the_largest_principal_value_percent": 37}}, "host_crystal": {"space_group": "P3_121", "primitive_cell_Å": ["4.9873 0.0000 0.0000", "-2.4936 4.3191 0.0000", "0.0000 0.0000 5.6746"], "supercell_matrix": [[0, 1, -2], [2, -1, 0], [-3, -2, 0]], "nearest_image_Å": 12.4}, "run_times": ["a rough start in PBEsol or PBEsol+U, an HSE06 relaxation, and the couplings in HSE06 and then in the three other methods, in VASP (126 atoms): 6,087 s on 16 vCPUs (AMD EPYC)."]}